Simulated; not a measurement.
{"material": "amorphous Sr₀.₈In₀.₂O₁.₁ on 4H-SiC", "family": "amorphous insulators on GaN and silicon carbide", "design": {"channel": "4H-SiC", "host": "Sr", "guest": "In", "share": 0.2, "nitrogen": 0}, "what": "one periodic stack of amorphous Sr₀.₈In₀.₂O₁.₁ and 4H-SiC(0001), with two interfaces", "formula": "In10Sr40C120H24O67Si120", "method": "Quenched from the melt with the learned potential PET-MAD, and partly relaxed in r²SCAN with the channel's inner planes held. The barriers use this stack's line-up, HSE06 edges for the channel, and dielectric-dependent PBE0 edges for the vibrating glass. The channel is two mirrored halves, whose backs are capped with hydrogen and face each other across a gap.", "check_against_measurements": {"summary": "Barriers for holes were compared with 18 photoemission values from three groups, mostly of simple oxides on GaN. A change of insulator within one group's values was 0.63 eV off, against 1.03 eV for predicting no change, but among the metal oxides alone it was hardly better than predicting no change. Barriers for electrons failed the same check (1.6 eV off, no better than no change), and oxynitrides, the interface's own dipole and the other properties are unchecked.", "properties": {"barrier for holes": {"bar": "missed, with an error in a change of 0.63 eV, where 0.5 was allowed and predicting no change gives 1.03", "least_change_taken_as_resolved": "0.65 eV"}}, "failed": {"barrier for electrons": "an error in a change of 1.63 eV, against a bar of 0.50 and 1.60 for predicting no change"}}, "known_limit": "Against 12 measured cases on GaN and SiC, ten of this method's conduction edges were within about 0.8 eV, as often high as low. MgO's was about 3 eV too low, and that of an oxide of Al and Ti 1.5 eV too high. So a change in the barrier for electrons between insulators was no better than predicting none.", "caveats": ["By our own rule, a cell is partly crystallised if its cations' strongest Bragg peak is over half a perfect crystal's. Glassy ones have 0.15 to 0.4 of it, and some lie between.", "The hybrid's gaps of these glasses can miss those of real films by about 2 eV either way. Silica's is 9.9 eV against a measured 8.9 (Afanas'ev and Stesmans, 2000), and MgO's barriers on GaN are 2.3 eV for holes and 0.1 for electrons, against a measured 1.2 and 2.8 (Supardan and colleagues, 2019)."], "quench_ps": 13.8, "partly_crystallised": false, "strongest_bragg_peak_of_the_cations": 0.335, "barriers_ev": {"electrons": -0.351, "holes": 1.379}, "r2scan_gap_at_one_k_point_ev": 0.969, "largest_force_left_ev_angstrom": 0.354, "structure_from_learned_potential": {"lattice_angstrom": [[9.228, 5.328, 0.0], [-9.228, 5.328, 0.0], [0.0, 0.0, 53.331]], "sites_fractional": [["Si", 0.0028, 0.5044, 0.5137], ["Si", 0.1716, 0.8381, 0.5157], ["Si", 0.9993, 0.9999, 0.5161], ["Si", 0.1654, 0.3335, 0.516], ["Si", 0.3354, 0.6688, 0.5156], ["Si", 0.3394, 0.1716, 0.5156], ["Si", 0.4988, 0.5, 0.5032], ["Si", 0.6603, 0.8283, 0.5152], ["Si", 0.5019, 0.0031, 0.5141], ["Si", 0.672, 0.3439, 0.514], ["Si", 0.8366, 0.6695, 0.5147], ["Si", 0.8287, 0.1679, 0.5144], ["C", 0.1708, 0.6705, 0.5027], ["C", 0.3352, 0.0038, 0.5027], ["C", 0.1685, 0.1687, 0.5037], ["C", 0.3309, 0.5008, 0.5025], ["C", 0.499, 0.8337, 0.5023], ["C", 0.5013, 0.334, 0.5009], ["C", 0.6681, 0.6673, 0.5014], ["C", 0.8302, 0.9987, 0.5035], ["C", 0.6661, 0.1717, 0.5022], ["C", 0.8377, 0.5054, 0.5015], ["C", 0.0029, 0.8359, 0.5031], ["C", 0.0001, 0.3337, 0.5028], ["Si", 0.1677, 0.6683, 0.4672], ["Si", 0.3328, 0.0002, 0.4673], ["Si", 0.1662, 0.1662, 0.4677], ["Si", 0.331, 0.5001, 0.466], ["Si", 0.4996, 0.8338, 0.4671], ["Si", 0.5001, 0.3316, 0.4655], ["Si", 0.6687, 0.6683, 0.4657], ["Si", 0.8327, 1.0, 0.4676], ["Si", 0.6668, 0.1675, 0.4669], ["Si", 0.8347, 0.5011, 0.4667], ["Si", 0.0012, 0.8339, 0.4674], ["Si", 0.9996, 0.3326, 0.4672], ["C", 0.1667, 0.5, 0.4549], ["C", 0.3333, 0.8333, 0.4549], ["C", 0.1667, 1.0, 0.4549], ["C", 0.3333, 0.3333, 0.4549], ["C", 0.5, 0.6667, 0.4549], ["C", 0.5, 0.1667, 0.4549], ["C", 0.6667, 0.5, 0.4549], ["C", 0.8333, 0.8333, 0.4549], ["C", 0.6667, 1.0, 0.4549], ["C", 0.8333, 0.3333, 0.4549], ["C", 0.0, 0.6667, 0.4549], ["C", 0.0, 0.1667, 0.4549], ["Si", 0.1667, 0.5, 0.4194], ["Si", 0.3333, 0.8333, 0.4194], ["Si", 0.1667, 1.0, 0.4194], ["Si", 0.3333, 0.3333, 0.4194], ["Si", 0.5, 0.6667, 0.4194], ["Si", 0.5, 0.1667, 0.4194], ["Si", 0.6667, 0.5, 0.4194], ["Si", 0.8333, 0.8333, 0.4194], ["Si", 0.6667, 1.0, 0.4194], ["Si", 0.8333, 0.3333, 0.4194], ["Si", 0.0, 0.6667, 0.4194], ["Si", 0.0, 0.1667, 0.4194], ["C", 0.1667, 0.6667, 0.4076], ["C", 0.3333, 0.0, 0.4076], ["C", 0.1667, 0.1667, 0.4076], ["C", 0.3333, 0.5, 0.4076], ["C", 0.5, 0.8333, 0.4076], ["C", 0.5, 0.3333, 0.4076], ["C", 0.6667, 0.6667, 0.4076], ["C", 0.8333, 0.0, 0.4076], ["C", 0.6667, 0.1667, 0.4076], ["C", 0.8333, 0.5, 0.4076], ["C", 0.0, 0.8333, 0.4076], ["C", 0.0, 0.3333, 0.4076], ["Si", 0.1667, 0.6667, 0.3722], ["Si", 0.3333, 0.0, 0.3722], ["Si", 0.1667, 0.1667, 0.3722], ["Si", 0.3333, 0.5, 0.3722], ["Si", 0.5, 0.8333, 0.3722], ["Si", 0.5, 0.3333, 0.3722], ["Si", 0.6667, 0.6667, 0.3722], ["Si", 0.8333, 0.0, 0.3722], ["Si", 0.6667, 0.1667, 0.3722], ["Si", 0.8333, 0.5, 0.3722], ["Si", 0.0, 0.8333, 0.3722], ["Si", 0.0, 0.3333, 0.3722], ["C", 1.0, 0.5, 0.3605], ["C", 0.1667, 0.8333, 0.3605], ["C", 0.0, 0.0, 0.3605], ["C", 0.1667, 0.3333, 0.3605], ["C", 0.3333, 0.6667, 0.3605], ["C", 0.3333, 0.1667, 0.3605], ["C", 0.5, 0.5, 0.3605], ["C", 0.6667, 0.8333, 0.3605], ["C", 0.5, 1.0, 0.3605], ["C", 0.6667, 0.3333, 0.3605], ["C", 0.8333, 0.6667, 0.3605], ["C", 0.8333, 0.1667, 0.3605], ["Si", 1.0, 0.5, 0.325], ["Si", 0.1667, 0.8333, 0.325], ["Si", 0.0, 0.0, 0.325], ["Si", 0.1667, 0.3333, 0.325], ["Si", 0.3333, 0.6667, 0.325], ["Si", 0.3333, 0.1667, 0.325], ["Si", 0.5, 0.5, 0.325], ["Si", 0.6667, 0.8333, 0.325], ["Si", 0.5, 1.0, 0.325], ["Si", 0.6667, 0.3333, 0.325], ["Si", 0.8333, 0.6667, 0.325], ["Si", 0.8333, 0.1667, 0.325], ["C", 0.1667, 0.6667, 0.3132], ["C", 0.3333, 0.0, 0.3132], ["C", 0.1667, 0.1667, 0.3132], ["C", 0.3333, 0.5, 0.3132], ["C", 0.5, 0.8333, 0.3132], ["C", 0.5, 0.3333, 0.3132], ["C", 0.6667, 0.6667, 0.3132], ["C", 0.8333, 0.0, 0.3132], ["C", 0.6667, 0.1667, 0.3132], ["C", 0.8333, 0.5, 0.3132], ["C", 0.0, 0.8333, 0.3132], ["C", 0.0, 0.3333, 0.3132], ["H", 0.1667, 0.6667, 0.2931], ["H", 0.3333, 0.0, 0.2931], ["H", 0.1667, 0.1667, 0.2931], ["H", 0.3333, 0.5, 0.2931], ["H", 0.5, 0.8333, 0.2931], ["H", 0.5, 0.3333, 0.2931], ["H", 0.6667, 0.6667, 0.2931], ["H", 0.8333, 0.0, 0.2931], ["H", 0.6667, 0.1667, 0.2931], ["H", 0.8333, 0.5, 0.2931], ["H", 0.0, 0.8333, 0.2931], ["H", 0.0, 0.3333, 0.2931], ["Si", 0.0015, 0.4974, 0.0006], ["Si", 0.1612, 0.8274, 0.9977], ["Si", 0.0006, 0.9976, 0.9986], ["Si", 0.1709, 0.3317, 0.9996], ["Si", 0.3313, 0.6678, 0.9988], ["Si", 0.3299, 0.1635, 0.0076], ["Si", 0.4979, 0.5013, 0.0071], ["Si", 0.6637, 0.834, 0.9972], ["Si", 0.503, 0.0072, 0.9977], ["Si", 0.6684, 0.34, 0.9992], ["Si", 0.8345, 0.6655, 0.9987], ["Si", 0.8334, 0.1693, 0.9975], ["C", 0.167, 0.6675, 0.0118], ["C", 0.3307, 0.9963, 0.0108], ["C", 0.1646, 0.1647, 0.0128], ["C", 0.3324, 0.5018, 0.0125], ["C", 0.4997, 0.8364, 0.0104], ["C", 0.4976, 0.3329, 0.0127], ["C", 0.6674, 0.6674, 0.0108], ["C", 0.8322, 0.999, 0.0102], ["C", 0.6672, 0.1712, 0.011], ["C", 0.8346, 0.5016, 0.012], ["C", 0.999, 0.8314, 0.0112], ["C", 0.003, 0.3309, 0.0114], ["Si", 0.1666, 0.6673, 0.0468], ["Si", 0.3325, 0.9977, 0.0474], ["Si", 0.1648, 0.1659, 0.0481], ["Si", 0.3323, 0.5008, 0.048], ["Si", 0.5007, 0.835, 0.0462], ["Si", 0.5003, 0.3332, 0.0487], ["Si", 0.6679, 0.6683, 0.0474], ["Si", 0.8325, 0.9998, 0.046], ["Si", 0.6678, 0.1674, 0.0464], ["Si", 0.8344, 0.5004, 0.047], ["Si", 0.9997, 0.8323, 0.0466], ["Si", 0.9999, 0.3323, 0.0467], ["C", 0.1667, 0.5, 0.0589], ["C", 0.3333, 0.8333, 0.0589], ["C", 0.1667, 1.0, 0.0589], ["C", 0.3333, 0.3333, 0.0589], ["C", 0.5, 0.6667, 0.0589], ["C", 0.5, 0.1667, 0.0589], ["C", 0.6667, 0.5, 0.0589], ["C", 0.8333, 0.8333, 0.0589], ["C", 0.6667, 1.0, 0.0589], ["C", 0.8333, 0.3333, 0.0589], ["C", 0.0, 0.6667, 0.0589], ["C", 0.0, 0.1667, 0.0589], ["Si", 0.1667, 0.5, 0.0944], ["Si", 0.3333, 0.8333, 0.0944], ["Si", 0.1667, 1.0, 0.0944], ["Si", 0.3333, 0.3333, 0.0944], ["Si", 0.5, 0.6667, 0.0944], ["Si", 0.5, 0.1667, 0.0944], ["Si", 0.6667, 0.5, 0.0944], ["Si", 0.8333, 0.8333, 0.0944], ["Si", 0.6667, 1.0, 0.0944], ["Si", 0.8333, 0.3333, 0.0944], ["Si", 0.0, 0.6667, 0.0944], ["Si", 0.0, 0.1667, 0.0944], ["C", 0.1667, 0.6667, 0.1062], ["C", 0.3333, 0.0, 0.1062], ["C", 0.1667, 0.1667, 0.1062], ["C", 0.3333, 0.5, 0.1062], ["C", 0.5, 0.8333, 0.1062], ["C", 0.5, 0.3333, 0.1062], ["C", 0.6667, 0.6667, 0.1062], ["C", 0.8333, 0.0, 0.1062], ["C", 0.6667, 0.1667, 0.1062], ["C", 0.8333, 0.5, 0.1062], ["C", 0.0, 0.8333, 0.1062], ["C", 0.0, 0.3333, 0.1062], ["Si", 0.1667, 0.6667, 0.1416], ["Si", 0.3333, 0.0, 0.1416], ["Si", 0.1667, 0.1667, 0.1416], ["Si", 0.3333, 0.5, 0.1416], ["Si", 0.5, 0.8333, 0.1416], ["Si", 0.5, 0.3333, 0.1416], ["Si", 0.6667, 0.6667, 0.1416], ["Si", 0.8333, 0.0, 0.1416], ["Si", 0.6667, 0.1667, 0.1416], ["Si", 0.8333, 0.5, 0.1416], ["Si", 0.0, 0.8333, 0.1416], ["Si", 0.0, 0.3333, 0.1416], ["C", 1.0, 0.5, 0.1533], ["C", 0.1667, 0.8333, 0.1533], ["C", 0.0, 0.0, 0.1533], ["C", 0.1667, 0.3333, 0.1533], ["C", 0.3333, 0.6667, 0.1533], ["C", 0.3333, 0.1667, 0.1533], ["C", 0.5, 0.5, 0.1533], ["C", 0.6667, 0.8333, 0.1533], ["C", 0.5, 1.0, 0.1533], ["C", 0.6667, 0.3333, 0.1533], ["C", 0.8333, 0.6667, 0.1533], ["C", 0.8333, 0.1667, 0.1533], ["Si", 1.0, 0.5, 0.1888], ["Si", 0.1667, 0.8333, 0.1888], ["Si", 0.0, 0.0, 0.1888], ["Si", 0.1667, 0.3333, 0.1888], ["Si", 0.3333, 0.6667, 0.1888], ["Si", 0.3333, 0.1667, 0.1888], ["Si", 0.5, 0.5, 0.1888], ["Si", 0.6667, 0.8333, 0.1888], ["Si", 0.5, 1.0, 0.1888], ["Si", 0.6667, 0.3333, 0.1888], ["Si", 0.8333, 0.6667, 0.1888], ["Si", 0.8333, 0.1667, 0.1888], ["C", 0.1667, 0.6667, 0.2007], ["C", 0.3333, 0.0, 0.2007], ["C", 0.1667, 0.1667, 0.2007], ["C", 0.3333, 0.5, 0.2007], ["C", 0.5, 0.8333, 0.2007], ["C", 0.5, 0.3333, 0.2007], ["C", 0.6667, 0.6667, 0.2007], ["C", 0.8333, 0.0, 0.2007], ["C", 0.6667, 0.1667, 0.2007], ["C", 0.8333, 0.5, 0.2007], ["C", 0.0, 0.8333, 0.2007], ["C", 0.0, 0.3333, 0.2007], ["H", 0.1667, 0.6667, 0.2207], ["H", 0.3333, 0.0, 0.2207], ["H", 0.1667, 0.1667, 0.2207], ["H", 0.3333, 0.5, 0.2207], ["H", 0.5, 0.8333, 0.2207], ["H", 0.5, 0.3333, 0.2207], ["H", 0.6667, 0.6667, 0.2207], ["H", 0.8333, 0.0, 0.2207], ["H", 0.6667, 0.1667, 0.2207], ["H", 0.8333, 0.5, 0.2207], ["H", 0.0, 0.8333, 0.2207], ["H", 0.0, 0.3333, 0.2207], ["In", 0.9648, 0.3411, 0.5666], ["Sr", 0.5351, 0.651, 0.693], ["Sr", 0.2879, 0.0455, 0.8308], ["O", 0.1129, 0.8714, 0.7126], ["In", 0.0938, 0.054, 0.7118], ["O", 0.1272, 0.4268, 0.6354], ["Sr", 0.0022, 0.3492, 0.6837], ["Sr", 0.6481, 0.0363, 0.8225], ["Sr", 0.8193, 0.5614, 0.6969], ["Sr", 0.0657, 0.7619, 0.761], ["O", 0.0275, 0.0118, 0.9692], ["O", 0.2412, 0.2398, 0.7316], ["Sr", 0.7182, 0.6841, 0.6296], ["O", 0.4824, 0.4792, 0.5996], ["O", 0.6055, 0.9122, 0.7005], ["O", 0.0955, 0.2289, 0.9134], ["Sr", 0.7998, 0.9761, 0.5718], ["O", 0.6429, 0.6396, 0.7978], ["O", 0.5393, 0.6609, 0.742], ["O", 0.4954, 0.0206, 0.9678], ["O", 0.8452, 0.0394, 0.8619], ["O", 0.6408, 0.7937, 0.5447], ["O", 0.6697, 0.3711, 0.5434], ["O", 0.7793, 0.909, 0.6148], ["Sr", 0.0618, 0.8498, 0.6655], ["O", 0.831, 0.5598, 0.7432], ["Sr", 0.992, 0.1361, 0.6307], ["O", 0.5392, 0.1777, 0.8166], ["Sr", 0.2761, 0.493, 0.7392], ["O", 0.7969, 0.77, 0.6769], ["O", 0.7918, 0.121, 0.6601], ["O", 0.8227, 0.6706, 0.5446], ["O", 0.3263, 0.7965, 0.7579], ["Sr", 0.3717, 0.3691, 0.6392], ["Sr", 0.5985, 0.1316, 0.6844], ["O", 0.4881, 0.6535, 0.6479], ["Sr", 0.6626, 0.4223, 0.8029], ["O", 0.0077, 0.3753, 0.8456], ["Sr", 0.9844, 0.671, 0.5744], ["O", 0.4355, 0.6264, 0.9114], ["Sr", 0.658, 0.2239, 0.939], ["In", 0.4521, 0.2948, 0.7235], ["O", 0.0055, 0.5117, 0.5442], ["In", 0.9815, 0.639, 0.948], ["O", 0.4788, 0.9737, 0.597], ["O", 0.4077, 0.8246, 0.8234], ["O", 0.0183, 0.2279, 0.5898], ["In", 0.3554, 0.8324, 0.5673], ["O", 0.6554, 0.819, 0.967], ["O", 0.9877, 0.5621, 0.6651], ["In", 0.7281, 0.3226, 0.743], ["In", 0.9896, 0.5243, 0.626], ["In", 0.7011, 0.6404, 0.7594], ["O", 0.5069, 0.0023, 0.5445], ["Sr", 0.1869, 0.1592, 0.5735], ["O", 0.339, 0.6586, 0.5462], ["Sr", 0.5842, 0.9179, 0.6334], ["O", 0.7993, 0.8073, 0.9087], ["O", 0.1829, 0.8403, 0.5465], ["O", 0.8281, 0.1744, 0.9676], ["O", 0.9971, 0.9987, 0.5463], ["O", 0.8011, 0.3287, 0.7072], ["In", 0.8158, 0.9768, 0.6841], ["O", 0.9391, 0.5848, 0.8015], ["Sr", 0.9568, 0.3591, 0.7955], ["Sr", 0.4307, 0.0578, 0.7726], ["O", 0.6809, 0.0454, 0.9124], ["O", 0.8307, 0.6676, 0.9681], ["Sr", 0.9024, 0.8289, 0.8094], ["O", 0.1706, 0.3481, 0.5465], ["Sr", 0.9021, 0.2549, 0.8893], ["O", 0.3466, 0.917, 0.66], ["O", 0.8782, 0.8597, 0.7629], ["O", 0.3701, 0.1967, 0.5454], ["Sr", 0.0041, 0.9504, 0.8802], ["O", 0.0032, 0.4926, 0.9706], ["O", 0.5568, 0.3551, 0.7592], ["O", 0.2041, 0.3301, 0.9704], ["O", 0.2271, 0.1384, 0.6189], ["O", 0.1992, 0.1857, 0.8558], ["O", 0.3236, 0.6497, 0.9691], ["Sr", 0.5756, 0.538, 0.5583], ["Sr", 0.4056, 0.6665, 0.7905], ["Sr", 0.2693, 0.6554, 0.6579], ["O", 0.4871, 0.1186, 0.7255], ["Sr", 0.0905, 0.1377, 0.7722], ["O", 0.059, 0.8391, 0.8467], ["Sr", 0.2464, 0.1719, 0.9445], ["O", 0.9604, 0.5054, 0.9192], ["O", 0.8134, 0.1711, 0.5451], ["Sr", 0.6336, 0.8437, 0.8854], ["Sr", 0.7107, 0.9544, 0.7443], ["O", 0.1562, 0.8186, 0.9671], ["O", 0.9202, 0.0861, 0.719], ["Sr", 0.8562, 0.0071, 0.9397], ["O", 0.2113, 0.6936, 0.5965], ["In", 0.0276, 0.1924, 0.8396], ["Sr", 0.265, 0.5027, 0.5917], ["Sr", 0.3303, 0.3747, 0.8899], ["Sr", 0.6227, 0.5883, 0.9341], ["O", 0.0534, 0.0796, 0.674], ["Sr", 0.11, 0.6544, 0.8358], ["O", 0.9792, 0.7217, 0.6219], ["Sr", 0.1557, 0.4602, 0.9394], ["O", 0.1853, 0.9946, 0.7891], ["O", 0.6475, 0.365, 0.9706], ["O", 0.8658, 0.414, 0.5944], ["O", 0.2577, 0.576, 0.6994], ["O", 0.9213, 0.1017, 0.8066], ["O", 0.1854, 0.4218, 0.7806], ["Sr", 0.3373, 0.8451, 0.7135], ["O", 0.4586, 0.3239, 0.9205], ["Sr", 0.2616, 0.9323, 0.6186], ["Sr", 0.5921, 0.202, 0.5743], ["Sr", 0.4691, 0.8297, 0.9402], ["O", 0.5414, 0.413, 0.6914], ["O", 0.7346, 0.1843, 0.7694]]}, "structure_after_r2scan": {"lattice_angstrom": [[9.228, 5.328, 0.0], [-9.228, 5.328, 0.0], [0.0, 0.0, 53.331]], "sites_fractional": [["Si", 0.0026, 0.5014, 0.514], ["Si", 0.1718, 0.8364, 0.5158], ["Si", 0.9999, 0.9986, 0.5157], ["Si", 0.1661, 0.3314, 0.5157], ["Si", 0.3356, 0.6673, 0.5152], ["Si", 0.3395, 0.171, 0.5151], ["Si", 0.4995, 0.4992, 0.5039], ["Si", 0.6606, 0.8266, 0.515], ["Si", 0.5017, 0.0017, 0.5138], ["Si", 0.6724, 0.3416, 0.5139], ["Si", 0.8386, 0.6684, 0.5147], ["Si", 0.8284, 0.1651, 0.5145], ["C", 0.17, 0.6684, 0.5029], ["C", 0.3351, 0.0024, 0.5027], ["C", 0.1685, 0.1672, 0.5034], ["C", 0.3313, 0.4993, 0.5024], ["C", 0.4993, 0.8327, 0.5023], ["C", 0.5025, 0.334, 0.5008], ["C", 0.6691, 0.6662, 0.5015], ["C", 0.8306, 0.9974, 0.5035], ["C", 0.6665, 0.17, 0.5022], ["C", 0.8384, 0.5037, 0.5017], ["C", 0.0037, 0.8349, 0.503], ["C", 0.0, 0.3317, 0.503], ["Si", 0.1675, 0.6679, 0.4673], ["Si", 0.3327, 0.9999, 0.4673], ["Si", 0.1661, 0.1659, 0.4676], ["Si", 0.3312, 0.4997, 0.466], ["Si", 0.4996, 0.8337, 0.4671], ["Si", 0.5004, 0.332, 0.4655], ["Si", 0.6687, 0.6678, 0.4658], ["Si", 0.8326, 0.9997, 0.4676], ["Si", 0.667, 0.1673, 0.467], ["Si", 0.8349, 0.5008, 0.4668], ["Si", 0.0014, 0.8335, 0.4675], ["Si", 0.9994, 0.3321, 0.4673], ["C", 0.1667, 0.5, 0.4549], ["C", 0.3333, 0.8333, 0.4549], ["C", 0.1667, 1.0, 0.4549], ["C", 0.3333, 0.3333, 0.4549], ["C", 0.5, 0.6667, 0.4549], ["C", 0.5, 0.1667, 0.4549], ["C", 0.6667, 0.5, 0.4549], ["C", 0.8333, 0.8333, 0.4549], ["C", 0.6667, 1.0, 0.4549], ["C", 0.8333, 0.3333, 0.4549], ["C", 0.0, 0.6667, 0.4549], ["C", 0.0, 0.1667, 0.4549], ["Si", 0.1667, 0.5, 0.4194], ["Si", 0.3333, 0.8333, 0.4194], ["Si", 0.1667, 1.0, 0.4194], ["Si", 0.3333, 0.3333, 0.4194], ["Si", 0.5, 0.6667, 0.4194], ["Si", 0.5, 0.1667, 0.4194], ["Si", 0.6667, 0.5, 0.4194], ["Si", 0.8333, 0.8333, 0.4194], ["Si", 0.6667, 1.0, 0.4194], ["Si", 0.8333, 0.3333, 0.4194], ["Si", 0.0, 0.6667, 0.4194], ["Si", 0.0, 0.1667, 0.4194], ["C", 0.1667, 0.6667, 0.4076], ["C", 0.3333, 0.0, 0.4076], ["C", 0.1667, 0.1667, 0.4076], ["C", 0.3333, 0.5, 0.4076], ["C", 0.5, 0.8333, 0.4076], ["C", 0.5, 0.3333, 0.4076], ["C", 0.6667, 0.6667, 0.4076], ["C", 0.8333, 0.0, 0.4076], ["C", 0.6667, 0.1667, 0.4076], ["C", 0.8333, 0.5, 0.4076], ["C", 0.0, 0.8333, 0.4076], ["C", 0.0, 0.3333, 0.4076], ["Si", 0.1667, 0.6667, 0.3722], ["Si", 0.3333, 0.0, 0.3722], ["Si", 0.1667, 0.1667, 0.3722], ["Si", 0.3333, 0.5, 0.3722], ["Si", 0.5, 0.8333, 0.3722], ["Si", 0.5, 0.3333, 0.3722], ["Si", 0.6667, 0.6667, 0.3722], ["Si", 0.8333, 0.0, 0.3722], ["Si", 0.6667, 0.1667, 0.3722], ["Si", 0.8333, 0.5, 0.3722], ["Si", 0.0, 0.8333, 0.3722], ["Si", 0.0, 0.3333, 0.3722], ["C", 1.0, 0.5, 0.3605], ["C", 0.1667, 0.8333, 0.3605], ["C", 0.0, 0.0, 0.3605], ["C", 0.1667, 0.3333, 0.3605], ["C", 0.3333, 0.6667, 0.3605], ["C", 0.3333, 0.1667, 0.3605], ["C", 0.5, 0.5, 0.3605], ["C", 0.6667, 0.8333, 0.3605], ["C", 0.5, 1.0, 0.3605], ["C", 0.6667, 0.3333, 0.3605], ["C", 0.8333, 0.6667, 0.3605], ["C", 0.8333, 0.1667, 0.3605], ["Si", 1.0, 0.5, 0.325], ["Si", 0.1667, 0.8333, 0.325], ["Si", 0.0, 0.0, 0.325], ["Si", 0.1667, 0.3333, 0.325], ["Si", 0.3333, 0.6667, 0.325], ["Si", 0.3333, 0.1667, 0.325], ["Si", 0.5, 0.5, 0.325], ["Si", 0.6667, 0.8333, 0.325], ["Si", 0.5, 1.0, 0.325], ["Si", 0.6667, 0.3333, 0.325], ["Si", 0.8333, 0.6667, 0.325], ["Si", 0.8333, 0.1667, 0.325], ["C", 0.1667, 0.6667, 0.3132], ["C", 0.3333, 0.0, 0.3132], ["C", 0.1667, 0.1667, 0.3132], ["C", 0.3333, 0.5, 0.3132], ["C", 0.5, 0.8333, 0.3132], ["C", 0.5, 0.3333, 0.3132], ["C", 0.6667, 0.6667, 0.3132], ["C", 0.8333, 0.0, 0.3132], ["C", 0.6667, 0.1667, 0.3132], ["C", 0.8333, 0.5, 0.3132], ["C", 0.0, 0.8333, 0.3132], ["C", 0.0, 0.3333, 0.3132], ["H", 0.1667, 0.6667, 0.2931], ["H", 0.3333, 0.0, 0.2931], ["H", 0.1667, 0.1667, 0.2931], ["H", 0.3333, 0.5, 0.2931], ["H", 0.5, 0.8333, 0.2931], ["H", 0.5, 0.3333, 0.2931], ["H", 0.6667, 0.6667, 0.2931], ["H", 0.8333, 0.0, 0.2931], ["H", 0.6667, 0.1667, 0.2931], ["H", 0.8333, 0.5, 0.2931], ["H", 0.0, 0.8333, 0.2931], ["H", 0.0, 0.3333, 0.2931], ["Si", 0.9986, 0.4969, 0.999], ["Si", 0.1619, 0.8302, 0.9983], ["Si", 0.9963, 0.9949, 0.9992], ["Si", 0.1703, 0.3312, 0.999], ["Si", 0.3279, 0.665, 0.9989], ["Si", 0.3292, 0.1632, 0.0081], ["Si", 0.4963, 0.5001, 0.0072], ["Si", 0.6589, 0.829, 0.9978], ["Si", 0.5001, 0.0026, 0.9981], ["Si", 0.6657, 0.3377, 0.9988], ["Si", 0.8339, 0.6644, 0.9987], ["Si", 0.8302, 0.1664, 0.9968], ["C", 0.1639, 0.6661, 0.0114], ["C", 0.3308, 0.9968, 0.0112], ["C", 0.1628, 0.1635, 0.0125], ["C", 0.3307, 0.5001, 0.0124], ["C", 0.4964, 0.8332, 0.0107], ["C", 0.4969, 0.3324, 0.0129], ["C", 0.6663, 0.6655, 0.0111], ["C", 0.8287, 0.9968, 0.0101], ["C", 0.6653, 0.1691, 0.0106], ["C", 0.8327, 0.4993, 0.0115], ["C", 0.9977, 0.8307, 0.0115], ["C", 0.0012, 0.3306, 0.0103], ["Si", 0.1656, 0.6667, 0.0466], ["Si", 0.3324, 0.9979, 0.0476], ["Si", 0.1646, 0.1656, 0.048], ["Si", 0.332, 0.5006, 0.0479], ["Si", 0.4999, 0.8343, 0.0463], ["Si", 0.5004, 0.3332, 0.0489], ["Si", 0.6676, 0.6677, 0.0475], ["Si", 0.8316, 0.9994, 0.046], ["Si", 0.6677, 0.1671, 0.0461], ["Si", 0.8343, 0.4998, 0.0467], ["Si", 0.9992, 0.8317, 0.0467], ["Si", 0.9997, 0.3324, 0.0461], ["C", 0.1667, 0.5, 0.0589], ["C", 0.3333, 0.8333, 0.0589], ["C", 0.1667, 1.0, 0.0589], ["C", 0.3333, 0.3333, 0.0589], ["C", 0.5, 0.6667, 0.0589], ["C", 0.5, 0.1667, 0.0589], ["C", 0.6667, 0.5, 0.0589], ["C", 0.8333, 0.8333, 0.0589], ["C", 0.6667, 1.0, 0.0589], ["C", 0.8333, 0.3333, 0.0589], ["C", 0.0, 0.6667, 0.0589], ["C", 0.0, 0.1667, 0.0589], ["Si", 0.1667, 0.5, 0.0944], ["Si", 0.3333, 0.8333, 0.0944], ["Si", 0.1667, 1.0, 0.0944], ["Si", 0.3333, 0.3333, 0.0944], ["Si", 0.5, 0.6667, 0.0944], ["Si", 0.5, 0.1667, 0.0944], ["Si", 0.6667, 0.5, 0.0944], ["Si", 0.8333, 0.8333, 0.0944], ["Si", 0.6667, 1.0, 0.0944], ["Si", 0.8333, 0.3333, 0.0944], ["Si", 0.0, 0.6667, 0.0944], ["Si", 0.0, 0.1667, 0.0944], ["C", 0.1667, 0.6667, 0.1062], ["C", 0.3333, 0.0, 0.1062], ["C", 0.1667, 0.1667, 0.1062], ["C", 0.3333, 0.5, 0.1062], ["C", 0.5, 0.8333, 0.1062], ["C", 0.5, 0.3333, 0.1062], ["C", 0.6667, 0.6667, 0.1062], ["C", 0.8333, 0.0, 0.1062], ["C", 0.6667, 0.1667, 0.1062], ["C", 0.8333, 0.5, 0.1062], ["C", 0.0, 0.8333, 0.1062], ["C", 0.0, 0.3333, 0.1062], ["Si", 0.1667, 0.6667, 0.1416], ["Si", 0.3333, 0.0, 0.1416], ["Si", 0.1667, 0.1667, 0.1416], ["Si", 0.3333, 0.5, 0.1416], ["Si", 0.5, 0.8333, 0.1416], ["Si", 0.5, 0.3333, 0.1416], ["Si", 0.6667, 0.6667, 0.1416], ["Si", 0.8333, 0.0, 0.1416], ["Si", 0.6667, 0.1667, 0.1416], ["Si", 0.8333, 0.5, 0.1416], ["Si", 0.0, 0.8333, 0.1416], ["Si", 0.0, 0.3333, 0.1416], ["C", 1.0, 0.5, 0.1533], ["C", 0.1667, 0.8333, 0.1533], ["C", 0.0, 0.0, 0.1533], ["C", 0.1667, 0.3333, 0.1533], ["C", 0.3333, 0.6667, 0.1533], ["C", 0.3333, 0.1667, 0.1533], ["C", 0.5, 0.5, 0.1533], ["C", 0.6667, 0.8333, 0.1533], ["C", 0.5, 1.0, 0.1533], ["C", 0.6667, 0.3333, 0.1533], ["C", 0.8333, 0.6667, 0.1533], ["C", 0.8333, 0.1667, 0.1533], ["Si", 1.0, 0.5, 0.1888], ["Si", 0.1667, 0.8333, 0.1888], ["Si", 0.0, 0.0, 0.1888], ["Si", 0.1667, 0.3333, 0.1888], ["Si", 0.3333, 0.6667, 0.1888], ["Si", 0.3333, 0.1667, 0.1888], ["Si", 0.5, 0.5, 0.1888], ["Si", 0.6667, 0.8333, 0.1888], ["Si", 0.5, 1.0, 0.1888], ["Si", 0.6667, 0.3333, 0.1888], ["Si", 0.8333, 0.6667, 0.1888], ["Si", 0.8333, 0.1667, 0.1888], ["C", 0.1667, 0.6667, 0.2007], ["C", 0.3333, 0.0, 0.2007], ["C", 0.1667, 0.1667, 0.2007], ["C", 0.3333, 0.5, 0.2007], ["C", 0.5, 0.8333, 0.2007], ["C", 0.5, 0.3333, 0.2007], ["C", 0.6667, 0.6667, 0.2007], ["C", 0.8333, 0.0, 0.2007], ["C", 0.6667, 0.1667, 0.2007], ["C", 0.8333, 0.5, 0.2007], ["C", 0.0, 0.8333, 0.2007], ["C", 0.0, 0.3333, 0.2007], ["H", 0.1667, 0.6667, 0.2207], ["H", 0.3333, 0.0, 0.2207], ["H", 0.1667, 0.1667, 0.2207], ["H", 0.3333, 0.5, 0.2207], ["H", 0.5, 0.8333, 0.2207], ["H", 0.5, 0.3333, 0.2207], ["H", 0.6667, 0.6667, 0.2207], ["H", 0.8333, 0.0, 0.2207], ["H", 0.6667, 0.1667, 0.2207], ["H", 0.8333, 0.5, 0.2207], ["H", 0.0, 0.8333, 0.2207], ["H", 0.0, 0.3333, 0.2207], ["In", 0.9743, 0.3308, 0.5663], ["Sr", 0.547, 0.6126, 0.6949], ["Sr", 0.272, 0.0027, 0.8333], ["O", 0.1277, 0.8427, 0.7149], ["In", 0.1128, 0.0282, 0.7137], ["O", 0.1531, 0.4198, 0.6345], ["Sr", 0.0207, 0.3265, 0.6856], ["Sr", 0.6768, 0.9986, 0.8269], ["Sr", 0.8403, 0.5338, 0.7011], ["Sr", 0.0724, 0.7274, 0.7651], ["O", 0.0165, 0.0049, 0.9695], ["O", 0.2518, 0.2142, 0.7342], ["Sr", 0.7314, 0.6658, 0.6309], ["O", 0.4887, 0.4766, 0.5989], ["O", 0.616, 0.8761, 0.7044], ["O", 0.0827, 0.1852, 0.9138], ["Sr", 0.8026, 0.9649, 0.5722], ["O", 0.6372, 0.558, 0.8032], ["O", 0.5584, 0.6087, 0.7431], ["O", 0.488, 0.0069, 0.968], ["O", 0.8464, 0.9897, 0.8648], ["O", 0.6407, 0.7905, 0.5445], ["O", 0.6705, 0.3652, 0.5436], ["O", 0.7902, 0.8899, 0.6152], ["Sr", 0.0686, 0.8205, 0.6676], ["O", 0.8512, 0.5153, 0.7478], ["Sr", 0.9997, 0.1143, 0.6312], ["O", 0.5176, 0.0941, 0.8204], ["Sr", 0.2973, 0.4959, 0.7457], ["O", 0.8099, 0.7405, 0.6786], ["O", 0.8032, 0.0894, 0.6631], ["O", 0.8284, 0.6686, 0.5448], ["O", 0.3315, 0.7521, 0.7594], ["Sr", 0.368, 0.362, 0.6367], ["Sr", 0.615, 0.1074, 0.6877], ["O", 0.5043, 0.6347, 0.6501], ["Sr", 0.6669, 0.3437, 0.806], ["O", 0.9828, 0.314, 0.8506], ["Sr", 0.9892, 0.6627, 0.5748], ["O", 0.4132, 0.5877, 0.9133], ["Sr", 0.6272, 0.1982, 0.939], ["In", 0.4639, 0.2699, 0.7278], ["O", 0.0049, 0.5029, 0.5446], ["In", 0.9959, 0.6618, 0.9475], ["O", 0.4939, 0.9648, 0.5973], ["O", 0.515, 0.7551, 0.8382], ["O", 0.0163, 0.209, 0.5901], ["In", 0.361, 0.8314, 0.5669], ["O", 0.6421, 0.8049, 0.9677], ["O", 0.0038, 0.5358, 0.6665], ["In", 0.7389, 0.281, 0.7458], ["In", 0.0098, 0.513, 0.6266], ["In", 0.6998, 0.5717, 0.7643], ["O", 0.507, 0.0013, 0.5443], ["Sr", 0.1892, 0.145, 0.5734], ["O", 0.3394, 0.6556, 0.5459], ["Sr", 0.5962, 0.8995, 0.6345], ["O", 0.779, 0.7674, 0.9114], ["O", 0.184, 0.8381, 0.5467], ["O", 0.8213, 0.1656, 0.9667], ["O", 0.9981, 0.9971, 0.5459], ["O", 0.824, 0.2967, 0.7106], ["In", 0.8262, 0.9453, 0.6876], ["O", 0.9309, 0.5362, 0.8128], ["Sr", 0.9808, 0.3392, 0.8011], ["Sr", 0.4372, 0.0118, 0.7753], ["O", 0.6589, 0.0112, 0.9123], ["O", 0.8313, 0.6671, 0.9681], ["Sr", 0.8802, 0.763, 0.8152], ["O", 0.1717, 0.3435, 0.5464], ["Sr", 0.8816, 0.185, 0.8912], ["O", 0.3649, 0.8958, 0.6615], ["O", 0.868, 0.7921, 0.7698], ["O", 0.3709, 0.1995, 0.5447], ["Sr", 0.9933, 0.9045, 0.8868], ["O", 0.9961, 0.4955, 0.9687], ["O", 0.5678, 0.3239, 0.7631], ["O", 0.2065, 0.3294, 0.9698], ["O", 0.233, 0.1215, 0.6185], ["O", 0.2113, 0.1631, 0.8572], ["O", 0.3154, 0.6426, 0.9692], ["Sr", 0.5824, 0.5301, 0.5578], ["Sr", 0.4258, 0.5762, 0.8071], ["Sr", 0.2864, 0.6361, 0.6609], ["O", 0.5106, 0.0965, 0.7297], ["Sr", 0.0983, 0.1016, 0.7745], ["O", 0.0422, 0.8033, 0.8516], ["Sr", 0.2347, 0.152, 0.9469], ["O", 0.0328, 0.5923, 0.9148], ["O", 0.8127, 0.1647, 0.5454], ["Sr", 0.6056, 0.7881, 0.8836], ["Sr", 0.7101, 0.8776, 0.7476], ["O", 0.164, 0.8356, 0.9677], ["O", 0.9237, 0.0201, 0.7248], ["Sr", 0.8357, 0.978, 0.9412], ["O", 0.2202, 0.6891, 0.5961], ["In", 0.0265, 0.1437, 0.8428], ["Sr", 0.2779, 0.5033, 0.5885], ["Sr", 0.3221, 0.3403, 0.8917], ["Sr", 0.6078, 0.5608, 0.9378], ["O", 0.0646, 0.0572, 0.6767], ["Sr", 0.0232, 0.5733, 0.8554], ["O", 0.9934, 0.7064, 0.6241], ["Sr", 0.1582, 0.4617, 0.9385], ["O", 0.1977, 0.9578, 0.7901], ["O", 0.6391, 0.3575, 0.9699], ["O", 0.88, 0.4043, 0.5953], ["O", 0.2728, 0.549, 0.7025], ["O", 0.929, 0.0625, 0.8091], ["O", 0.2037, 0.3779, 0.787], ["Sr", 0.3506, 0.8177, 0.7157], ["O", 0.4542, 0.2909, 0.9216], ["Sr", 0.2776, 0.922, 0.6205], ["Sr", 0.6148, 0.1964, 0.5741], ["Sr", 0.458, 0.814, 0.9398], ["O", 0.5703, 0.3845, 0.6965], ["O", 0.7501, 0.1837, 0.7786]]}, "definitions": "The barrier for holes is the channel's valence edge less the insulator's, and that for electrons is the insulator's conduction edge less the channel's. By our own rule, the glass's valence edge passes over one filled level for every 20 anions, which in oxides usually puts it 0.2 to 0.7 eV under the highest, and with nitrogen can put it further. Its conduction edge passes over up to as many empty levels that are spread over fewer than ten atoms.", "run_times": ["r²SCAN and HSE06 on the channel's crystal (8 atoms): 8 s on 16 vCPUs (Intel Xeon).", "melt, quench and vibrations of the glass with PET-MAD, 6 runs (105 atoms): 1,343 to 1,668 s each on 4 vCPUs (AMD EPYC).", "r²SCAN relaxation of the glass in the DFT code, 6 runs (105 atoms): 202 to 889 s each on 16 vCPUs (AMD EPYC, Intel Xeon).", "levels of the glass in the DFT code, once with HSE06 and twice with dielectric-dependent PBE0, 6 runs (105 atoms): 339 to 580 s each on 16 vCPUs (AMD EPYC, Intel Xeon).", "melt and quench of the insulator on the channel with PET-MAD, 10 runs (285 atoms): 928 to 1,990 s each on 16 vCPUs (AMD EPYC).", "r²SCAN relaxation of the stack in the DFT code, 10 runs (381 atoms): 264 to 814 s each on 16 vCPUs (AMD EPYC, Intel Xeon)."]}